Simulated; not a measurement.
{"formula": "C16H13BrOS", "space_group": "Cc", "property": "electric field gradients and quadrupole couplings", "method": {"name": "r²SCAN+rVV10", "program": "dft", "known_error": "In our tests on 74 crystals, 83 quadrupole couplings of various elements lay typically 10% from the measured ones, and within 25% four times in five, though small ones can be far off."}, "notes": ["The gradients are for atoms at rest. Vzz is the tensor's principal value of largest size. A coupling is the size of eQVzz/h, for the isotope's tabulated quadrupole moment Q (Stone, IAEA, INDC(NDS)-0833, 2021). A site's number counts its element's sites in the structure's order.", "Our tests had no ²H. Where water or a CH₃, NH₃ or NH₄ group turns, a measured coupling is an average, and can be far smaller."], "caution": "Some of these results are doubtful; see the notes after them.", "values": {"sites": {"C1": {"Vzz_1e21_V_per_m2": 2.55, "asymmetry": 0.28}, "C2": {"Vzz_1e21_V_per_m2": 3.31, "asymmetry": 0.06}, "C3": {"Vzz_1e21_V_per_m2": 3.09, "asymmetry": 0.07}, "C4": {"Vzz_1e21_V_per_m2": 2.44, "asymmetry": 0.26}, "C5": {"Vzz_1e21_V_per_m2": 3.98, "asymmetry": 0.31}, "C6": {"Vzz_1e21_V_per_m2": 2.24, "asymmetry": 0.48}, "C7": {"Vzz_1e21_V_per_m2": 4.45, "asymmetry": 0.2}, "C8": {"Vzz_1e21_V_per_m2": 2.61, "asymmetry": 0.23}, "C9": {"Vzz_1e21_V_per_m2": 3.53, "asymmetry": 0.12}, "C10": {"Vzz_1e21_V_per_m2": 3.45, "asymmetry": 0.11}, "C11": {"Vzz_1e21_V_per_m2": 2.62, "asymmetry": 0.28}, "C12": {"Vzz_1e21_V_per_m2": 2.44, "asymmetry": 0.29}, "C13": {"Vzz_1e21_V_per_m2": -3.7, "asymmetry": 0.61}, "C14": {"Vzz_1e21_V_per_m2": 2.63, "asymmetry": 0.02}, "C15": {"Vzz_1e21_V_per_m2": -2.68, "asymmetry": 0.52}, "C16": {"Vzz_1e21_V_per_m2": 2.35, "asymmetry": 0.27}, "H1": {"Vzz_1e21_V_per_m2": 2.82, "asymmetry": 0.06, "isotope": "2H", "quadrupole_coupling_size_MHz": 0.195, "highest_NQR_line_MHz": 0.149}, "H2": {"Vzz_1e21_V_per_m2": 2.81, "asymmetry": 0.06, "isotope": "2H", "quadrupole_coupling_size_MHz": 0.195, "highest_NQR_line_MHz": 0.149}, "H3": {"Vzz_1e21_V_per_m2": 2.75, "asymmetry": 0.04, "isotope": "2H", "quadrupole_coupling_size_MHz": 0.19, "highest_NQR_line_MHz": 0.145}, "H4": {"Vzz_1e21_V_per_m2": 2.81, "asymmetry": 0.09, "isotope": "2H", "quadrupole_coupling_size_MHz": 0.195, "highest_NQR_line_MHz": 0.15}, "H5": {"Vzz_1e21_V_per_m2": 2.82, "asymmetry": 0.07, "isotope": "2H", "quadrupole_coupling_size_MHz": 0.195, "highest_NQR_line_MHz": 0.149}, "H6": {"Vzz_1e21_V_per_m2": 2.83, "asymmetry": 0.04, "isotope": "2H", "quadrupole_coupling_size_MHz": 0.196, "highest_NQR_line_MHz": 0.149}, "H7": {"Vzz_1e21_V_per_m2": 2.86, "asymmetry": 0.06, "isotope": "2H", "quadrupole_coupling_size_MHz": 0.198, "highest_NQR_line_MHz": 0.151}, "H8": {"Vzz_1e21_V_per_m2": 2.88, "asymmetry": 0.07, "isotope": "2H", "quadrupole_coupling_size_MHz": 0.199, "highest_NQR_line_MHz": 0.153}, "H9": {"Vzz_1e21_V_per_m2": 2.82, "asymmetry": 0.04, "isotope": "2H", "quadrupole_coupling_size_MHz": 0.195, "highest_NQR_line_MHz": 0.148}, "H10": {"Vzz_1e21_V_per_m2": 2.74, "asymmetry": 0.03, "isotope": "2H", "quadrupole_coupling_size_MHz": 0.19, "highest_NQR_line_MHz": 0.144}, "H11": {"Vzz_1e21_V_per_m2": 2.74, "asymmetry": 0.03, "isotope": "2H", "quadrupole_coupling_size_MHz": 0.19, "highest_NQR_line_MHz": 0.143}, "H12": {"Vzz_1e21_V_per_m2": 2.92, "asymmetry": 0.09, "isotope": "2H", "quadrupole_coupling_size_MHz": 0.202, "highest_NQR_line_MHz": 0.156}, "H13": {"Vzz_1e21_V_per_m2": 2.82, "asymmetry": 0.07, "isotope": "2H", "quadrupole_coupling_size_MHz": 0.195, "highest_NQR_line_MHz": 0.15}, "O": {"Vzz_1e21_V_per_m2": -17.3, "asymmetry": 0.14, "isotope": "17O", "quadrupole_coupling_size_MHz": 10.7, "highest_NQR_line_MHz": 3.2}, "S": {"Vzz_1e21_V_per_m2": -22.0, "asymmetry": 0.81, "isotope": "33S", "quadrupole_coupling_size_MHz": 36.9, "highest_NQR_line_MHz": 20.4}, "Br": {"Vzz_1e21_V_per_m2": 72.0, "asymmetry": 0.11, "Vzz_axis": "towards a neighbouring C", "isotope": "79Br", "quadrupole_coupling_size_MHz": 538, "highest_NQR_line_MHz": 269}}}, "structure": {"cell": {"a": 33.617, "b": 6.817, "c": 5.784, "beta": 90.05}, "sites": [["C", "4a", 0, 0.17, 0], ["C", "4a", 0.006, 0.3305, 0.4377], ["C", "4a", 0.0369, 0.1906, 0.1013], ["C", "4a", 0.0407, 0.2695, 0.325], ["C", "4a", 0.0779, 0.2782, 0.45], ["C", "4a", 0.1145, 0.2325, 0.3707], ["C", "4a", 0.1484, 0.2314, 0.5297], ["C", "4a", 0.1891, 0.2364, 0.4283], ["C", "4a", 0.1962, 0.311, 0.2074], ["C", "4a", 0.2213, 0.1753, 0.5635], ["C", "4a", 0.2348, 0.328, 0.1243], ["C", "4a", 0.26, 0.1876, 0.4814], ["C", "4a", 0.266, 0.2653, 0.2621], ["C", "4a", 0.3846, 0.221, 0.6835], ["C", "4a", 0.4654, 0.2704, 0.6166], ["C", "4a", 0.4688, 0.1885, 0.8372], ["H", "4a", 0.0083, 0.3932, 0.6093], ["H", "4a", 0.0631, 0.1406, 0.0084], ["H", "4a", 0.0758, 0.3228, 0.6304], ["H", "4a", 0.1196, 0.1942, 0.1911], ["H", "4a", 0.1718, 0.3574, 0.0975], ["H", "4a", 0.2154, 0.117, 0.7343], ["H", "4a", 0.2403, 0.3888, 0.9546], ["H", "4a", 0.2848, 0.1383, 0.5859], ["H", "4a", 0.3554, 0.2477, 0.6078], ["H", "4a", 0.3881, 0.0648, 0.7197], ["H", "4a", 0.3877, 0.3072, 0.8415], ["H", "4a", 0.4429, 0.14, 0.9324], ["H", "4a", 0.4975, 0.3953, 0.3298], ["O", "4a", 0.1443, 0.2276, 0.7414], ["S", "4a", 0.4201, 0.3046, 0.473], ["Br", "4a", 0.3185, 0.2847, 0.1416]], "relaxed_in": "r²SCAN+rVV10", "starting_structure": "a measured one from the Crystallography Open Database"}, "ground_state": {"method": "r²SCAN+rVV10", "program": "dft", "energy_above_hull_meV_per_atom": 190, "magnetic_order": "none"}, "notes_on_the_results": {"notes": ["Among the atoms of Br, Vzz lies along 2 different directions.", "By Löwdin's projections, Br's p orbital along the axis of Vzz holds 1.21 electrons, and the two across it 1.94 each on average. These counts move charge from anions to cations, so they compare only between sites with like neighbours, and to about 0.03 electron. In our tests such counts followed large changes of a gradient, but not always those of about 10%.", "Where the asymmetry is near 1, Vzz's sign and axis say little.", "The remaining notes are on the crystal's structure and ground state.", "In our tests on crystals of molecules, so narrow a gap in r²SCAN+rVV10 was typically 25 to 40% narrower than HSE06's, which may itself be too narrow."]}, "run_times": {"this_property": ["r²SCAN+rVV10 single point with electric field gradients (64 atoms, 72 k-points): 32 s on 16 vCPUs (AMD EPYC).", "r²SCAN+rVV10 single point (64 atoms, 72 k-points): 51 s on 16 vCPUs (AMD EPYC).", "Together these used 22 vCPU-minutes."]}}